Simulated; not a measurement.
{"formula": "BaBiO3", "space_group": "Fm-3m", "property": "relaxed structure and formation energy", "method": {"name": "r²SCAN", "program": "dft", "known_error": "On oxides and halides in our tests, it missed measured formation enthalpies by 0.07 eV per atom and volumes by 1% on average. Its competing phases and elements may have used one too. Put on one zero, their energies agreed within 0.13 meV per atom in nine of ten, but about one magnetic run in fifty ended in another state."}, "notes": ["The hull is built from a list of measured and predicted phases of these elements, in the same method. Most of those were relaxed by a learned potential and then loosely by DFT, which in a few left the potential's cell as it was.", "Without spin–orbit coupling, which lowers free atoms of Tl, Pb, Bi and Po, the cohesive energy is too high.", "A label such as Bi1 counts that element's sites, in the structure's order.", "The formation energy is relative to bcc Ba, rhombohedral Bi and O₂ molecules."], "caution": "Some of these results are doubtful; see the notes after them.", "values": {"formation_energy_eV_per_atom": -1.973, "energy_above_hull_meV_per_atom": 21, "cohesive_energy_eV_per_atom": 4.54, "band_gap_eV": 0.0, "states_at_fermi_level_per_eV_per_atom": 0.03, "unenhanced_sommerfeld_coefficient_mJ_per_K2_per_mol_of_atoms": 0.08, "density_g_per_cm3": 7.84, "volume_Å3_per_atom": 16.7, "magnetic_order": "none", "formation_energy_with_spin_orbit_eV_per_atom": -1.875, "band_gap_with_spin_orbit_eV": 0.0, "states_at_fermi_level_with_spin_orbit_per_eV_per_atom": 0.05, "dimensions_of_bonding": 3, "is_polar": false, "nearest_neighbours_Å": {"Bi–O": 2.11, "Ba–O": 3.09}, "neighbours": {"Ba": "12 O at 3.09 Å [BaO₁₂ cuboctahedron]", "Bi1": "6 O at 2.11 Å [BiO₆ octahedron]", "Bi2": "6 O at 2.26 Å [BiO₆ octahedron]", "O": "2 Bi at 2.11 and 2.26 Å (180° apart) and 4 Ba at 3.09 Å"}, "shortest_distances_of_other_pairs_Å": {"Ba–Bi": 3.79}, "lowest_mixture_of_other_formulas": [{"formula": "Ba13Bi11O36", "space_group": "P-1", "share_of_atoms": 0.923, "formation_energy_eV_per_atom": -2.031, "structure_is_from": "the Materials Project"}, {"formula": "Bi2O3", "space_group": "P2_1/c", "share_of_atoms": 0.077, "formation_energy_eV_per_atom": -1.284, "structure_is_from": "the Materials Project"}], "energy_above_that_mixture_meV_per_atom": 0}, "measured": ["Measured on BaBiO3 (orthorhombic): density 7.88 g/cm³.", "Measured: volume 16.90 Å³/atom (diffraction)."], "structure": {"cell": {"a": 8.742}, "sites": [["Ba", "8c", 0.25, 0.25, 0.25], ["Bi", "4a", 0, 0, 0], ["Bi", "4b", 0.5, 0.5, 0.5], ["O", "24e", 0.2418, 0, 0]], "relaxed_in": "r²SCAN", "before_relaxation": {"source": "a calculated one from the Materials Project", "space_group": "Fm-3m", "cell": {"a": 8.855}, "sites": [["Ba", "8c", 0.25, 0.25, 0.25], ["Bi", "4a", 0, 0, 0], ["Bi", "4b", 0.5, 0.5, 0.5], ["O", "24e", 0.2437, 0, 0]]}}, "notes_on_the_results": {"notes": ["A learned potential took the relaxation's first steps, and DFT finished it. Its relaxation looked for no distortion of lower symmetry, except any that an order of spins or orbitals brings. A separate calculation of its harmonic phonons, in the same method, gave an imaginary mode. That may mean that the crystal would distort at 0 K, but in a metal or a magnet it can also be only an error of that calculation. These values are for the structure as given.", "The values with spin–orbit coupling rest on a further run, with no atom moved. All the others leave it out. In our tests on four compounds of Pb, formation energies lay 0.12 eV per atom below measured enthalpies on average without the coupling, and 0.03 below with it. The coupling's change in the states at the Fermi level is only rough, above all near a band's edge, since its tetrahedra aren't corrected for the bands' curvature. The states vary steeply with energy near the Fermi level, so their average can be far from the density at that level itself.", "The states at the Fermi level are averaged over about 0.1 eV. Its bands overlap so little that this average may be what gives it most of them, so they and the Sommerfeld coefficient are only rough.", "Through its 12 O, Ba shares faces with 6 Ba and 8 Bi, and corners with 12 Ba. Through its 6 O, each Bi shares faces with 8 Ba, and corners with 6 Bi (Bi–O–Bi 180°).", "The crystal lies 21 meV per atom above another structure of this formula, a measured one (COD 2100570) in space group C2/m. That structure has a formation energy of −1.995 eV per atom and 16.6 Å³ per atom, and is listed with 10 atoms in its primitive cell. On its own mesh of k-points, that structure's gap is 0.3 eV in r²SCAN (a full calculation, which looks between those k-points, may find it up to 1 eV narrower, or closed).", "No moments survive from a start with parallel spins.", "Any gap is under 0.05 eV, as the valence and conduction bands touch or nearly do.", "With spin–orbit coupling it has no gap, as the valence and conduction bands overlap by at least 0.08 eV. Without it there is none, as they touch.", "Its bands, in r²SCAN, touch or overlap only slightly, and that functional can close a real gap."]}, "run_times": {"relaxation_and_ground_state": ["r²SCAN single point, 3 runs (10 atoms): from 5 s (4×4×4 k-mesh, spin-polarised) to 8 s (5×5×5 k-mesh, spin-polarised, light settings) on 4 vCPUs (AMD EPYC), summing to 19 s.", "r²SCAN relaxation (10 atoms, 6×6×6 k-mesh, 8 steps): 9 s on 4 vCPUs (AMD EPYC).", "r²SCAN relaxation (10 atoms, 8×8×8 k-mesh, 5 steps): 4 s on 16 vCPUs (AMD EPYC).", "r²SCAN single point with band energies, 2 runs (10 atoms, 7×7×7 k-mesh): 6 s (bands at 23 k-points) and 8 s (bands at 68 k-points) on 4 vCPUs (AMD EPYC).", "r²SCAN single point with band energies (10 atoms, 7×7×7 k-mesh, bands at 178 k-points): 8 s on 16 vCPUs (AMD EPYC).", "r²SCAN single point with density of states (10 atoms, 5×5×5 k-mesh, 10×10×10 k-mesh for the density of states): 5 s on 4 vCPUs (AMD EPYC).", "r²SCAN+SOC single point with density of states (10 atoms, 5×5×5 k-mesh, 10×10×10 k-mesh for the density of states): 9 s on 16 vCPUs (AMD EPYC).", "r²SCAN+SOC single point with band energies (10 atoms, 5×5×5 k-mesh, bands at 9 k-points): 12 s on 4 vCPUs (AMD EPYC).", "Together these used 9.5 vCPU-minutes."]}}